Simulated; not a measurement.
{"series": "Wet etching of Si(NH₂)₂–NH in the ring Si(NH₂)₂NH(SiH₂NH)₃, with 3 further water molecules", "what_changes": "the etchant", "about": "These values are gathered from the members' own records, and the series may have further members that aren't given here. A pair of members is compared in the methods that have both. The methods disagree on it if two put it in opposite orders, each by more than any stated margin, and it's otherwise too close to tell if one is within that margin. Signs are counted likewise. A percentage is null where the mean size is within the margin. Agreement between methods doesn't show that they're right.", "quantities": [{"quantity": "the free-energy barrier at 25 °C, in kJ/mol, as the largest rise from the separate reactants, their complex or an intermediate", "methods_and_checks": ["Each cluster is a free molecule, whose name gives the bond that breaks after a dash, or as atoms 1 and 2 of its SMILES, and one step's rate isn't a film's etch rate. The functionals' values are def2-TZVPD single points by PySCF 2.15.1, in SMD water unless another continuum is named, on B3LYP-D4's structures, which a learned potential proposed, and with B3LYP-D4's vibrations. Any CCSD(T) is Psi4 1.11's DLPNO, with MP2's correction to the basis limit and ωB97M-V's solvation. The separate reactants are the cluster alone, and the etchant with its waters, each at 1 mol/L but for water, which is pure. Every method's barrier is along the path whose top is the lowest found by ωB97M-V, though it may start from a minimum beside that path, and every method's highest free energy is on that same path, which needn't be the lowest by the other methods. These calculations missed their check against measurements. ωB97M-V's barriers are 13 kJ/mol (17%) off on average for molecules in water, and order 49 of 53 clearly different pairs rightly, but its differences are about as far off as the measured ones are large. Against films' etch rates it's 27 kJ/mol (30%) off for Si, Ge and their compounds, and 44 (54%) too low for metals' oxides. It orders only 24 of 35 clear pairs of films rightly, and wrongly makes nitride faster than silica in dilute HF, and Ge slower than Si in H₂O₂.", {"for": ["OH⁻", "H₃O⁺ (hydrolysis)", "water, helped by H₃PO₄"], "about": "Water's own path also runs in such a bath, so a barrier above water's doesn't mean that this etchant slows the step."}, {"for": ["HF with H₃O⁺"], "about": "The etchant's parts start together, and the cost of bringing them together from a dilute bath is left out."}]}, {"quantity": "the path's highest free energy above the separate reactants at 25 °C, in kJ/mol", "methods_and_checks": ["Each cluster is a free molecule, whose name gives the bond that breaks after a dash, or as atoms 1 and 2 of its SMILES, and one step's rate isn't a film's etch rate. The functionals' values are def2-TZVPD single points by PySCF 2.15.1, in SMD water unless another continuum is named, on B3LYP-D4's structures, which a learned potential proposed, and with B3LYP-D4's vibrations. Any CCSD(T) is Psi4 1.11's DLPNO, with MP2's correction to the basis limit and ωB97M-V's solvation. The separate reactants are the cluster alone, and the etchant with its waters, each at 1 mol/L but for water, which is pure. Every method's barrier is along the path whose top is the lowest found by ωB97M-V, though it may start from a minimum beside that path, and every method's highest free energy is on that same path, which needn't be the lowest by the other methods. These calculations missed their check against measurements. ωB97M-V's barriers are 13 kJ/mol (17%) off on average for molecules in water, and order 49 of 53 clearly different pairs rightly, but its differences are about as far off as the measured ones are large. Against films' etch rates it's 27 kJ/mol (30%) off for Si, Ge and their compounds, and 44 (54%) too low for metals' oxides. It orders only 24 of 35 clear pairs of films rightly, and wrongly makes nitride faster than silica in dilute HF, and Ge slower than Si in H₂O₂.", {"for": ["OH⁻", "H₃O⁺ (hydrolysis)", "water, helped by H₃PO₄"], "about": "Water's own path also runs in such a bath, so a barrier above water's doesn't mean that this etchant slows the step."}, {"for": ["HF with H₃O⁺"], "about": "The etchant's parts start together, and the cost of bringing them together from a dilute bath is left out."}], "members": [{"member": "water", "ωB97M-V": 85.1, "PBE0-D3(BJ)": 76.9, "r²SCAN-D4": 73.6, "LC-ωPBE-D3(BJ)": 79.2, "ωB97M-V in C-PCM": 87.9}, {"member": "OH⁻", "ωB97M-V": 73.7, "PBE0-D3(BJ)": 69.0, "r²SCAN-D4": 62.7, "LC-ωPBE-D3(BJ)": 71.5, "ωB97M-V in C-PCM": 83.6}, {"member": "H₃O⁺ (hydrolysis)", "ωB97M-V": 7.7, "PBE0-D3(BJ)": 1.0, "r²SCAN-D4": 4.3, "LC-ωPBE-D3(BJ)": -0.8, "ωB97M-V in C-PCM": 4.6}, {"member": "HF", "ωB97M-V": 18.5, "PBE0-D3(BJ)": 19.6, "r²SCAN-D4": 16.6, "LC-ωPBE-D3(BJ)": 14.6, "ωB97M-V in C-PCM": 31.0}, {"member": "F⁻", "ωB97M-V": 88.7, "PBE0-D3(BJ)": 85.4, "r²SCAN-D4": 74.8, "LC-ωPBE-D3(BJ)": 92.6, "ωB97M-V in C-PCM": 86.0}, {"member": "HF₂⁻", "ωB97M-V": 49.7, "PBE0-D3(BJ)": 49.3, "r²SCAN-D4": 42.1, "LC-ωPBE-D3(BJ)": 49.8, "ωB97M-V in C-PCM": 62.0}, {"member": "HF with H₃O⁺", "ωB97M-V": -17.1, "PBE0-D3(BJ)": -16.4, "r²SCAN-D4": -14.6, "LC-ωPBE-D3(BJ)": -20.3, "ωB97M-V in C-PCM": -20.8}, {"member": "H₃PO₄", "ωB97M-V": 18.9, "PBE0-D3(BJ)": 11.4, "r²SCAN-D4": 13.4, "LC-ωPBE-D3(BJ)": 11.7, "ωB97M-V in C-PCM": 30.6}, {"member": "water, helped by H₃PO₄", "ωB97M-V": 21.8, "PBE0-D3(BJ)": 16.2, "r²SCAN-D4": 19.0, "LC-ωPBE-D3(BJ)": 12.8, "ωB97M-V in C-PCM": 41.2}], "agreement": {"margin": 4.0, "all methods": {"on_each_member's_sign": {"agree": 8, "disagree": 0, "too_close_to_tell": 1}, "on_each_pair's_order": {"agree": 31, "disagree": 0, "too_close_to_tell": 5}}, "PBE0-D3(BJ) against ωB97M-V": {"on_each_member's_sign": {"agree": 8, "disagree": 0, "too_close_to_tell": 1}, "on_each_pair's_order": {"agree": 32, "disagree": 0, "too_close_to_tell": 4}, "mean_difference": -3.84, "mean_absolute_difference_as_percent_of_the_mean_size": 10.0, "mean_absolute_difference_in_changes_between_members_as_percent_of_their_mean_size": 9.6}, "r²SCAN-D4 against ωB97M-V": {"on_each_member's_sign": {"agree": 9, "disagree": 0}, "on_each_pair's_order": {"agree": 32, "disagree": 0, "too_close_to_tell": 4}, "mean_difference": -6.12, "mean_absolute_difference_as_percent_of_the_mean_size": 15.8, "mean_absolute_difference_in_changes_between_members_as_percent_of_their_mean_size": 14.4}, "LC-ωPBE-D3(BJ) against ωB97M-V": {"on_each_member's_sign": {"agree": 8, "disagree": 0, "too_close_to_tell": 1}, "on_each_pair's_order": {"agree": 32, "disagree": 0, "too_close_to_tell": 4}, "mean_difference": -3.99, "mean_absolute_difference_as_percent_of_the_mean_size": 11.5, "mean_absolute_difference_in_changes_between_members_as_percent_of_their_mean_size": 11.3}, "ωB97M-V in C-PCM against ωB97M-V": {"on_each_member's_sign": {"agree": 9, "disagree": 0}, "on_each_pair's_order": {"agree": 31, "disagree": 0, "too_close_to_tell": 5}, "mean_difference": 6.57, "mean_absolute_difference_as_percent_of_the_mean_size": 20.5, "mean_absolute_difference_in_changes_between_members_as_percent_of_their_mean_size": 22.4}}}, {"quantity": "the free energy of the whole reaction with the neutral reagent, between separate molecules with no explicit water at 25 °C, in kJ/mol", "methods_and_checks": ["Each cluster is a free molecule, whose name gives the bond that breaks after a dash, or as atoms 1 and 2 of its SMILES, and one step's rate isn't a film's etch rate. The functionals' values are def2-TZVPD single points by PySCF 2.15.1, in SMD water unless another continuum is named, on B3LYP-D4's structures, which a learned potential proposed, and with B3LYP-D4's vibrations. Any CCSD(T) is Psi4 1.11's DLPNO, with MP2's correction to the basis limit and ωB97M-V's solvation. The separate reactants are the cluster alone, and the etchant with its waters, each at 1 mol/L but for water, which is pure.", "Against eight measured equilibria, ωB97M-V's net reactions are 28 kJ/mol (109%) too favourable for the four in which HF replaces a borate's OH, and 6 (47%) off on average for the rest.", {"for": ["HF"], "about": "Against the NBS tables (Wagman et al., J. Phys. Chem. Ref. Data 11, Suppl. 2, 1982), ωB97M-V in SMD hydrates a lone HF 14 kJ/mol (43%) too weakly, and a water 4 kJ/mol (16%) too strongly, which by itself makes the side with HF too high."}], "members": [{"member": "water", "ωB97M-V": -17.8, "PBE0-D3(BJ)": -22.6, "r²SCAN-D4": -25.4, "LC-ωPBE-D3(BJ)": -16.0, "CCSD(T)": -14.0, "ωB97M-V in C-PCM": -19.3}, {"member": "HF", "ωB97M-V": -56.2, "PBE0-D3(BJ)": -57.0, "r²SCAN-D4": -62.8, "LC-ωPBE-D3(BJ)": -52.8, "CCSD(T)": -51.5, "ωB97M-V in C-PCM": -56.1}, {"member": "H₃PO₄", "note": "The form of N[SiH2]N[SiH2]N[SiH2]N[Si](N)(N)OP(=O)(O)O that is used has NH₃(Si) and O(P) in place of the named form's NH₂(Si) and OH(P), since none was found that is clearly lower by ωB97M-V.", "ωB97M-V": -50.1, "PBE0-D3(BJ)": -65.7, "r²SCAN-D4": -63.6, "LC-ωPBE-D3(BJ)": -60.9, "ωB97M-V in C-PCM": -39.9}], "agreement": {"margin": 4.0, "all methods": {"on_each_member's_sign": {"agree": 3, "disagree": 0}, "on_each_pair's_order": {"agree": 2, "disagree": 1}}, "PBE0-D3(BJ) against ωB97M-V": {"on_each_member's_sign": {"agree": 3, "disagree": 0}, "on_each_pair's_order": {"agree": 2, "disagree": 1}, "mean_difference": -7.07, "mean_absolute_difference_as_percent_of_the_mean_size": 17.1, "mean_absolute_difference_in_changes_between_members_as_percent_of_their_mean_size": 38.5}, "r²SCAN-D4 against ωB97M-V": {"on_each_member's_sign": {"agree": 3, "disagree": 0}, "on_each_pair's_order": {"agree": 2, "disagree": 0, "too_close_to_tell": 1}, "mean_difference": -9.23, "mean_absolute_difference_as_percent_of_the_mean_size": 22.3, "mean_absolute_difference_in_changes_between_members_as_percent_of_their_mean_size": 18.0}, "LC-ωPBE-D3(BJ) against ωB97M-V": {"on_each_member's_sign": {"agree": 3, "disagree": 0}, "on_each_pair's_order": {"agree": 2, "disagree": 1}, "mean_difference": -1.87, "mean_absolute_difference_as_percent_of_the_mean_size": 12.9, "mean_absolute_difference_in_changes_between_members_as_percent_of_their_mean_size": 37.0}, "ωB97M-V in C-PCM against ωB97M-V": {"on_each_member's_sign": {"agree": 3, "disagree": 0}, "on_each_pair's_order": {"agree": 3, "disagree": 0}, "mean_difference": 2.93, "mean_absolute_difference_as_percent_of_the_mean_size": 9.5, "mean_absolute_difference_in_changes_between_members_as_percent_of_their_mean_size": 30.5}, "CCSD(T) against ωB97M-V": {"on_each_member's_sign": {"agree": 2, "disagree": 0}, "on_each_pair's_order": {"agree": 1, "disagree": 0}, "mean_difference": 4.25, "mean_absolute_difference_as_percent_of_the_mean_size": 11.5, "mean_absolute_difference_in_changes_between_members_as_percent_of_their_mean_size": 2.3}}}]}